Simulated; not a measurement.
{"formula": "Y3Mg3PtZn2", "space_group": "P-62m", "property": "electric field gradients and quadrupole couplings", "method": {"name": "r²SCAN", "program": "dft", "known_error": "These runs use's own PAW data, which differ from the ground state's."}, "notes": ["The gradients are for atoms at rest. Vzz is the tensor's principal value of largest size. A coupling is the size of eQVzz/h, for the isotope's tabulated quadrupole moment Q (Stone, IAEA, INDC(NDS)-0833, 2021).", "Spin–orbit coupling is left out, which can move the gradients at and beside Pt. In our tests it moved some heavy elements' by next to nothing, and Bi's in Bi₂Se₃ by over half.", "We haven't compared a gradient at Pt with measurement, so the known error doesn't cover it."], "caution": "Some of these results are doubtful; see the notes after them.", "structure": {"cell": {"a": 7.42, "c": 4.216}, "sites": [["Y", "3f", 0.4047, 0, 0], ["Mg", "3g", 0.7616, 0, 0.5], ["Pt", "1a", 0, 0, 0], ["Zn", "2d", "1/3", "2/3", 0.5]], "relaxed_in": "r²SCAN", "starting_structure": "a calculated one from the Open Quantum Materials Database"}, "values": {"sites": {"Y": {"Vzz_1e21_V_per_m2": -2.51, "asymmetry": 0.19}, "Mg": {"Vzz_1e21_V_per_m2": 0.66, "asymmetry": 0.04, "isotope": "25Mg", "quadrupole_coupling_size_MHz": 3.18, "highest_NQR_line_MHz": 0.953}, "Pt": {"Vzz_1e21_V_per_m2": 3.78, "asymmetry": 0.0, "Vzz_axis": "along c"}, "Zn": {"Vzz_1e21_V_per_m2": null}}}, "ground_state": {"method": "r²SCAN", "program": "dft", "energy_above_hull_meV_per_atom": 24, "magnetic_order": "none"}, "notes_on_the_results": {"notes": ["In 10²¹ V/m², Vzz comes out as −0.1 (asymmetry 0.00) at Zn. That isn't given as a value, since it changes much with the k-points.", "At Pt, a coarser mesh of k-points changes the gradient by 8%.", "By Löwdin's projections in the DFT code, Pt's d orbitals hold 9.30 electrons, and dxy + dx²−y² − (dxz + dyz)/2 − dz² is −0.08, with z along the axis of Vzz. These counts move charge from anions to cations, so they compare only between sites with like neighbours, and to about 0.03 electron. A positive imbalance makes Vzz more positive, but uneven p orbitals, which aren't counted, often outweigh it.", "The gradient at Pt is what is left of large parts that cancel.", "At Y and Mg, a coarser mesh of k-points may change the gradient by up to a quarter, or by 0.04 × 10²¹ V/m² where it is small."]}, "run_times": {"this_property": ["r²SCAN single point with electric field gradients (9 atoms, 2,299 k-points): 68 s on 4 vCPUs (Intel Xeon).", "r²SCAN single point with electric field gradients on a coarser k-mesh as a check (9 atoms, 1,215 k-points): 37 s on 4 vCPUs (Intel Xeon).", "r²SCAN single point (9 atoms, 588 k-points): 15 s on 4 vCPUs (AMD EPYC).", "Together these used 8.0 vCPU-minutes."]}}